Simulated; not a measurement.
{"formula": "Ni5P4", "space_group": "P6_3mc", "property": "relaxed structure and formation energy", "method": {"name": "r²SCAN", "program": "dft", "known_error": "On compounds other than oxides and halides in our tests, it missed measured formation enthalpies by 0.06 eV per atom and volumes by 1.6% on average. Its competing phases and elements may have used one too. Put on one zero, their energies agreed within 0.13 meV per atom in nine of ten, but about one magnetic run in fifty ended in another state."}, "notes": ["A learned potential took the relaxation's first steps, and DFT finished it. No distortion of lower symmetry was looked for, except any that an order of spins or orbitals brings, so the crystal may be unstable against one.", "The hull is built from a list of measured and predicted phases of these elements, in the same method. Most of those were relaxed by a learned potential and then loosely by DFT, which in a few left the potential's cell as it was.", "In our tests the cohesive energies of 22 transition metals missed by 0.4 eV per atom on average, and a compound carries its elements' errors in proportion.", "The states at the Fermi level are averaged over about 0.1 eV.", "A label such as Ni1 counts that element's sites, in the structure's order.", "The formation energy is relative to ferromagnetic fcc Ni and black P (measured enthalpies usually start from red P or else from white P, which lies higher).", "Our list of phases has no other structure of this formula, so none was compared."], "values": {"formation_energy_eV_per_atom": -0.504, "energy_above_hull_meV_per_atom": 0, "cohesive_energy_eV_per_atom": 4.59, "band_gap_eV": 0.0, "states_at_fermi_level_per_eV_per_atom": 0.32, "unenhanced_sommerfeld_coefficient_mJ_per_K2_per_mol_of_atoms": 0.75, "density_g_per_cm3": 6.46, "volume_Å3_per_atom": 11.92, "magnetic_order": "none", "dimensions_of_bonding": 3, "is_polar": true, "nearest_neighbours_Å": {"Ni–P": 2.14, "P–P": 2.18}, "neighbours": {"Ni1": "4 P (3 at 2.14 and 1 at 2.17 Å) and 3 Ni at 2.45 Å [NiP₄, with angles of 100 and 117°]", "Ni2": "4 P (1 at 2.25, 2 at 2.28 and 1 at 2.45 Å) and 7 Ni at 2.45 to 2.64 Å", "Ni3 and Ni4": "5 P at 2.27 to 2.45 Å and 5 Ni at 2.46 to 2.64 Å", "P1": "1 Ni at 2.17 Å and 3 P at 2.18 Å", "P2": "9 Ni (3 at 2.40 and 6 at 2.45 Å)", "P3": "1 P at 2.18 Å and 5 Ni (1 at 2.25, 2 at 2.28 and 2 at 2.32 Å)", "P4": "7 Ni at 2.14 to 2.31 Å"}, "lowest_mixture_of_other_formulas": [{"formula": "Ni11P8", "space_group": "C2/c", "share_of_atoms": 0.905, "formation_energy_eV_per_atom": -0.505, "structure_is_by_analogy": true}, {"formula": "NiP2", "space_group": "Pnnm", "share_of_atoms": 0.095, "formation_energy_eV_per_atom": -0.436, "structure_is_by_analogy": true}], "energy_above_that_mixture_meV_per_atom": -5}, "measured": ["Measured at an unlisted temperature: a = 6.792 Å and c = 10.992 Å (Zelinska et al., Acta Crystallographica E, 2007; COD 2214342). The relaxed volume is 2.3% smaller. In the measured cell, the relaxed fractional coordinates put every atom within 0.03 Å of its measured place.", "Measured: volume 12.20 Å³/atom (293 K, diffraction)."], "structure": {"cell": {"a": 6.737, "c": 10.914}, "sites": [["Ni", "2a", 0, 0, 0], ["Ni", "6c", 0.2068, 0.7932, 0.0394], ["Ni", "6c", 0.46, 0.54, 0.6805], ["Ni", "6c", 0.4628, 0.5372, 0.3903], ["P", "2a", 0, 0, 0.3011], ["P", "2b", "1/3", "2/3", 0.86], ["P", "6c", 0.1792, 0.8208, 0.2435], ["P", "6c", 0.1813, 0.8187, 0.5324]], "relaxed_in": "r²SCAN", "before_relaxation": {"source": "a measured one from the Crystallography Open Database", "space_group": "P6_3mc", "cell": {"a": 6.792, "c": 10.992}, "sites": [["Ni", "2a", 0, 0, 0], ["Ni", "6c", 0.2076, 0.7924, 0.0363], ["Ni", "6c", 0.4597, 0.5403, 0.6787], ["Ni", "6c", 0.4626, 0.5374, 0.3882], ["P", "2a", 0, 0, 0.2992], ["P", "2b", "1/3", "2/3", 0.8585], ["P", "6c", 0.1783, 0.8217, 0.2418], ["P", "6c", 0.1817, 0.8183, 0.5308]]}}, "notes_on_the_results": {"notes": ["Its formula gives only the ratio of its atoms. Judged by their distances, some form P4 groups.", "Through its 4 P, Ni1 shares edges with 3 Ni, and corners with 12 Ni (Ni–P–Ni 109 to 124°). Through its 4 P, Ni2 shares edges with 5 Ni, and corners with 14 Ni (Ni–P–Ni 63 to 180°). Through their 5 P, Ni3 and Ni4 each share a face with 1 Ni, edges with 5 Ni, and corners with 15 Ni (Ni–P–Ni 109 to 180°).", "The relaxed crystal is itself among the listed phases, one from the Materials Project, and the Materials Project or the COD lists a sample in its space group.", "No lower state came from starting with parallel spins."]}, "run_times": {"relaxation_and_ground_state": ["The learned potential PET-OMat, first guess at the structure, which DFT may not use (36 atoms): 13 s on 4 vCPUs (Intel Xeon).", "r²SCAN single point, 5 runs (36 atoms): from 54 s (108 k-points, light settings) to 4.9 min (48 k-points, spin-polarised) on 4 vCPUs, summing to 11 min.", "r²SCAN relaxation (36 atoms, 144 k-points, 5 steps): 97 s on 4 vCPUs (Intel Xeon 6975P-C).", "r²SCAN single point with band energies (36 atoms, 144 k-points, bands at 64 k-points): 43 s on 16 vCPUs (AMD EPYC).", "Together these used 63 vCPU-minutes."]}}